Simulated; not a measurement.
{"formula": "Y4AlSe3", "space_group": "Pm-3m", "property": "electric field gradients and quadrupole couplings", "method": {"name": "r²SCAN", "program": "dft", "known_error": "In our tests on 74 crystals, 83 quadrupole couplings of various elements lay typically 10% from the measured ones, and within 25% four times in five, though small ones can be far off."}, "notes": ["The gradients are for atoms at rest. Vzz is the tensor's principal value of largest size. A site's number counts its element's sites in the structure's order."], "caution": "Some of these results are doubtful; see the notes after them.", "values": {"sites": {"Y1": {"Vzz_1e21_V_per_m2": 0.0}, "Y2": {"Vzz_1e21_V_per_m2": -6.03, "asymmetry": 0.0}, "Al": {"Vzz_1e21_V_per_m2": 0.0}, "Se": {"Vzz_1e21_V_per_m2": 4.49, "asymmetry": 0.0, "Vzz_axis": "along ⟨100⟩ (towards a neighbouring Y)"}}}, "structure": {"cell": {"a": 5.832}, "sites": [["Y", "1a", 0, 0, 0], ["Y", "3c", 0, 0.5, 0.5], ["Al", "1b", 0.5, 0.5, 0.5], ["Se", "3d", 0.5, 0, 0]], "relaxed_in": "r²SCAN", "starting_structure": "a calculated one from the Open Quantum Materials Database"}, "ground_state": {"method": "r²SCAN", "program": "dft", "energy_above_hull_meV_per_atom": 18, "magnetic_order": "none"}, "notes_on_the_results": {"notes": ["Among the atoms of Se, Vzz lies along 3 different directions.", "By Löwdin's projections, Se's p orbital along the axis of Vzz holds 1.55 electrons, and the two across it 1.57 each on average. These counts move charge from anions to cations, so they compare only between sites with like neighbours, and to about 0.03 electron. In our tests an imbalance of under 0.2 electron followed the gradient poorly.", "At Y2, a coarser mesh of k-points may change the gradient by up to a quarter, or by 0.04 × 10²¹ V/m² where it is small."]}, "run_times": {"this_property": ["r²SCAN single point with electric field gradients, 2 runs (8 atoms): 14 s (11×11×11 k-mesh) and 15 s (2,048 k-points) on 4 vCPUs (AMD EPYC).", "r²SCAN single point (8 atoms, 500 k-points): 11 s on 4 vCPUs (AMD EPYC).", "Together these used 2.7 vCPU-minutes."]}}